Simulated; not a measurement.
{"formula": "Fe21O23", "space_group": "P1", "property": "refractive index and optical absorption", "method": {"name": "r²SCAN+U by independent particles, moved to HSE06's gap, without excitons, local fields, phonons or spin–orbit coupling", "program": "dft", "known_error": "We have no test on magnets, and in our tests on 54 other crystals with direct gaps over 1.2 eV, it missed the refractive index measured below the gap by 3% on average."}, "notes": ["Those differ slightly, which adds to the error of any difference between the runs, and can by itself fail a check.", "In a magnet one shift for all transitions is crude, and those within an ion's own shell, which colour many such crystals, are missing.", "The onsets share the error of HSE06's gap. In our tests on 44 magnetic insulators of 3d metals, HSE06 missed the measured gap, mostly an edge of absorption, by 0.7 eV on average, and was usually too wide.", "The remaining notes are on the crystal's structure and ground state.", "In our tests on oxides, the gap in r²SCAN with a U missed measured ones by 0.5 eV on average, and was about as often too wide as too narrow.", "r²SCAN+U can choose the wrong magnetic order, or give one to a crystal that really has none."], "caution": "Some of these results are doubtful; see the notes after them.", "values": {"refractive_index_at_long_wavelengths": 2.28, "electronic_permittivity": 5.18, "refractive_index_at_589_nm": 2.41, "refractive_index_at_589_nm_by_polarisation": {"at 34° from c": 2.34, "at 27° from b": 2.36, "at 56° from a": 2.53}, "birefringence_at_long_wavelengths": 0.096, "birefringence_at_589_nm": 0.192, "abbe_number": null, "onset_of_direct_absorption_at_1_per_μm_eV": 1.74, "onset_above_band_gap_eV": 0.04, "onset_of_direct_absorption_at_10_per_μm_eV": 3.45, "direct_absorption_at_589_nm_per_μm": 4.1, "efficiency_of_an_ideal_solar_cell_0.5_μm_thick_by_direct_absorption_percent": 26.4}, "structure": {"cell": {"a": 6.864, "b": 8.032, "c": 9.658, "alpha": 82.28, "beta": 73.12, "gamma": 64.49}, "sites": [["Fe", "1a", 0, 0, 0], ["Fe", "1a", 0.0155, 0.4384, 0.3542], ["Fe", "1a", 0.0649, 0.8788, 0.7088], ["Fe", "1a", 0.1023, 0.313, 0.0538], ["Fe", "1a", 0.1659, 0.7366, 0.4001], ["Fe", "1a", 0.2531, 0.614, 0.0988], ["Fe", "1a", 0.2871, 0.0572, 0.4436], ["Fe", "1a", 0.3349, 0.4763, 0.7893], ["Fe", "1a", 0.3858, 0.9031, 0.1414], ["Fe", "1a", 0.4134, 0.3567, 0.4825], ["Fe", "1a", 0.4573, 0.8024, 0.8232], ["Fe", "1a", 0.5124, 0.2205, 0.1805], ["Fe", "1a", 0.5509, 0.6487, 0.521], ["Fe", "1a", 0.5763, 0.0978, 0.8763], ["Fe", "1a", 0.6688, 0.9648, 0.578], ["Fe", "1a", 0.7313, 0.3953, 0.9245], ["Fe", "1a", 0.7691, 0.8174, 0.2716], ["Fe", "1a", 0.8183, 0.2624, 0.6243], ["Fe", "1a", 0.8396, 0.7085, 0.9725], ["Fe", "1a", 0.8886, 0.1375, 0.3132], ["Fe", "1a", 0.9445, 0.5591, 0.6688], ["O", "1a", 0.0172, 0.4527, 0.8796], ["O", "1a", 0.085, 0.8549, 0.2008], ["O", "1a", 0.1092, 0.2974, 0.5459], ["O", "1a", 0.1572, 0.7469, 0.9077], ["O", "1a", 0.2003, 0.1783, 0.2454], ["O", "1a", 0.2334, 0.6046, 0.6063], ["O", "1a", 0.2999, 0.0546, 0.9607], ["O", "1a", 0.3192, 0.4707, 0.289], ["O", "1a", 0.3741, 0.8965, 0.6298], ["O", "1a", 0.3991, 0.3654, 0.9892], ["O", "1a", 0.4297, 0.8124, 0.343], ["O", "1a", 0.5364, 0.2215, 0.6631], ["O", "1a", 0.5328, 0.6556, 0.0098], ["O", "1a", 0.5761, 0.0904, 0.3814], ["O", "1a", 0.6566, 0.5164, 0.7178], ["O", "1a", 0.6848, 0.9564, 0.0852], ["O", "1a", 0.7312, 0.3934, 0.4371], ["O", "1a", 0.775, 0.8331, 0.7667], ["O", "1a", 0.8426, 0.2391, 0.1129], ["O", "1a", 0.8566, 0.7159, 0.4622], ["O", "1a", 0.8591, 0.146, 0.8178], ["O", "1a", 0.9768, 0.5602, 0.1512], ["O", "1a", 0.9888, 0.02, 0.5041]], "relaxed_in": "r²SCAN+U (U = 2.5 eV on Fe)", "starting_structure": "a calculated one from the Materials Project"}, "ground_state": {"method": "r²SCAN+U", "program": "dft", "energy_above_hull_meV_per_atom": 42, "magnetic_order": "antiferromagnetic"}, "notes_on_the_results": {"notes": ["Every transition is moved up by 0.50 eV, which makes the least direct gap 1.72 eV, as in HSE06. That is also its band gap, to within 0.02 eV. The calculated cell, of 88 atoms, is nearly 46 copies of a smaller one, whose bands it folds together, so the least direct gap here may be an indirect gap of that smaller cell.", "The transition across r²SCAN+U's least direct gap is forbidden or nearly so: its Kane energy 2|p|²/m is under 0.01 eV. No transition at that point up to 3.0 eV higher has a mean Kane energy of 1 eV.", "Some polarisation reaches 1 per μm at 1.73 eV, and at 2.39 eV all of them do, a spread of 0.67 eV. The first polarisation lies at 50° from c and the last at 41° from a, 89° apart.", "Up to 9 eV, the mean ε₂, smoothed by 0.1 eV, has peaks of 0.90 at 2.3 eV, 3.8 at 4.3 eV, 4.8 at 5.9 eV and 4.5 at 7.1 eV.", "Light of 589 nm lies above the direct gap, so the index there is the real part of a complex one, which we haven't tested and which can change fast with the wavelength. The mean index rises by 0.0033 from 656 to 486 nm, for an Abbe number of 421.7, which doesn't count, since the crystal absorbs at or near those wavelengths.", "Sunlight (AM1.5G) offers 22.3 mA/cm² above the band gap of 1.71 eV, of which a film 500 nm thick on a mirror, with no reflection at its front, absorbs 20.4. With only the radiative loss of a perfect absorber with that gap, a film's efficiency would be 26.4%.", "The remaining notes are on the crystal's structure and ground state.", "The lowest calculated mixture of competing phases rests on the fitted energy of Fe, with which that metal's compounds are usually off by 0.1 eV for each of its atoms, and seldom by over 0.3. Alloys and other metal-rich compounds of Fe are left out in r²SCAN+U, and one of them might lower the mixture."]}, "run_times": {"this_property": ["HSE06 single point with band energies (88 atoms, 6 k-points, bands at 3 k-points, spin-polarised): 9.8 min on 32 vCPUs (AMD EPYC).", "PBEsol+U single point (88 atoms, 6 k-points, spin-polarised): 4.9 min on 4 vCPUs (Intel Xeon 6975P-C).", "PBEsol+U search for the lowest filling of the orbitals, with its SCF unconverged (88 atoms, 6 k-points, spin-polarised, light settings): 7.0 min on 16 vCPUs (AMD EPYC).", "HSE06 single point with band energies (88 atoms, 6 k-points, bands at 3 k-points, spin-polarised): 63 min on 32 vCPUs (Intel Xeon).", "r²SCAN+U single point with independent-particle optics (88 atoms, 50 k-points, 902 bands, k·p interpolation between the k-points, spin-polarised): 17 min on 32 vCPUs (AMD EPYC).", "r²SCAN+U single point with independent-particle optics (88 atoms, 50 k-points, 1 k-point for the optics, 316 empty bands, spin-polarised): 48 min on 32 vCPUs (AMD EPYC).", "Together these used 75 vCPU-hours."]}}